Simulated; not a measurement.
{"material": "P6/mmm BaAg₅(10-10) on Fm-3m HoS(100)", "family": "joints between two conductors", "design": {"substrate": "HoS", "film": "BaAg5", "fit": 1}, "method": "One abrupt interface between two stoichiometric slabs in vacuum, at 0 K, with the film strained to the substrate. Indices are on the axes of each space group's standard setting. Each crystal was relaxed beforehand in r²SCAN+rVV10 in VASP. The learned potential PET-MAD ranked its faces and endings, and with D3 chose the arrangement, and but for magnetic metals and some other magnets set the film's thinning and inner displacements and each slab's far face, which DFT holds as they are. r²SCAN+rVV10 in our DFT code (PAW, 480 eV, dipole correction) relaxed up to 6 Å on each side of the interface, and the same atoms of each slab alone, for up to three pairs of endings. The values are those of the pair with the highest work of separation less the cost of its two cuts, which is the potential's less what the bare slabs gain in DFT.", "check_against_measurements": {"summary": "The works were compared with published values for 30 pairs. The 6 pairs of solid elements, whose values rest on estimated surface energies, were 0.27 J/m² off (root mean square), but the 24 of a metal on a carbide, nitride or boride, mostly measured as liquid drops and then raised by 28% (the median by which the solid metals' calculated surface energies exceed their liquids' measured surface tensions), were 1.3 J/m² too high on average, and their differences hardly beat predicting none (1.15 against 1.26 J/m²). The work functions of 41 faces, nearly all of elements, were 0.31 eV off, and 0.11 eV too low on average. Works between other compounds, and the distance, are unchecked. About a fifth of the library was added after this comparison: most of its magnets, ordered alloys and semimetals, every crystal of over 24 atoms, and those with Pr, Nd or a noble gas.", "properties": {"work of separation": {"bar": "missed, with an error in a change of 1.18 J/m², against a bar of 0.45 and 1.44 for predicting no change", "least_change_taken_as_resolved": "1.45 J/m²"}, "contact potential": {"bar": "missed, with an error in a change of 0.41 eV, against a bar of 0.30 and 0.82 for predicting no change", "least_change_taken_as_resolved": "0.45 eV"}}}, "warnings": ["The 4f electrons of Ho are held in the core, as for a trivalent atom, by pslibrary's PAW files with an added f projector that was set by agreement with VASP.", "Nothing tests how far the two crystals would react in time, or whether this interface could be grown. Other faces, endings or oxygen contents can give very different values."], "caution": "Some of these results are doubtful; see the notes after them.", "substrate": {"formula": "HoS", "space_group": "Fm-3m", "lattice_lengths_A": [5.457, 5.457, 5.457], "face": "(100)", "cells_in_the_ending": 1, "outer_planes_before_relaxing": "HoS, HoS at 2.7 Å", "on_the_relaxed_bare_face": "each element's outermost atom lies at a depth of 0.0 Å for S and 0.4 Å for Ho", "bare_work_function_eV": 2.39}, "film": {"formula": "BaAg5", "space_group": "P6/mmm", "lattice_lengths_A": [5.825, 5.825, 4.541], "face": "(10-10)", "cells_in_the_ending": 1, "outer_planes_before_relaxing": "Ag, Ag₂ at 0.8 Å, Ag at 1.7 Å", "on_the_relaxed_bare_face": "each element's outermost atom lies at a depth of 0.0 Å for Ag and 3.4 Å for Ba", "note": "The lattice lengths are the unstrained crystal's, and the bare levels the strained film's.", "bare_work_function_eV": 4.12}, "fit": "6 cells of BaAg₅(10-10) on 10 of HoS(100), with [0001] along [01-3], in 148.9 Å² and 208 atoms; the film is strained by −1.2% and −5.0% in the plane and +4.7% along its normal", "values": {"work_of_separation_J_per_m2": 1.18, "shortest_distance_across_A": 2.53, "contact_potential_eV": 1.73}, "standard_errors": {}, "definitions": {"work_of_separation_J_per_m2": "The energy to part the interface into two relaxed slabs, with the film still strained.", "shortest_distance_across_A": "The shortest distance between an atom of the substrate and one of the film.", "contact_potential_eV": "The film's work function less the substrate's, on the bare faces that join."}, "search": ["the learned potential PET-MAD, with D3's dispersion, relaxed 32 placings of 2 pairs of endings, and has a work of separation of 1.20 J/m² for this one", "HoS ends, before relaxing and in one cell of its face, in HoS, HoS at 2.7 Å", "BaAg₅ ends, before relaxing and in one cell of its face, in Ag, Ag₂ at 0.8 Å, Ag at 1.7 Å", "the potential has no spin, and was given Y in place of Ho"], "other_endings": ["in the same DFT with BaAg₅ ending in BaAg, Ag at 1.7 Å, Ag₂ at 2.5 Å, which ranks 0.32 J/m² behind: contact potential +0.39 eV and work of separation 0.86 J/m², with a bare work function of 2.78 eV for BaAg₅ and Ag–S nearest across (its joined cell's furthest atom, of Ba, moved 0.35 Å)"], "bonding": "shortest distance across 2.53 Å (Ag–S, the film's atom first); contacts within 1.17 times their covalent radii and 0.7 Å of both atoms' shortest: Ag–S 2.0 per nm² at 2.53–2.89 Å, Ag–Ho 18.1 per nm² at 2.89–3.86 Å", "structure": {"cell_A": [[3.859, 7.718, 0.0], [-15.435, 7.718, 0.0], [0.0, 0.0, 40.96]], "symbols": "Ho S Ho S Ho S Ho S Ho S Ho S Ho S Ho S Ho S Ho S Ho S Ho S Ho S Ho S Ho S Ho S Ho S Ho S Ho S Ho S Ho S Ho S Ho S Ho S Ho S Ho S Ho S Ho S Ho S Ho S Ho S Ho S Ho S Ho S Ho S Ho S Ho S Ho S Ho S Ho S Ho S Ho S Ho S Ho S Ho S Ho S Ho S Ho S Ho S Ho S Ba Ag Ag Ag Ag Ag Ba Ag Ag Ag Ag Ag Ba Ag Ag Ag Ag Ag Ba Ag Ag Ag Ag Ag Ba Ag Ag Ag Ag Ag Ba Ag Ag Ag Ag Ag Ba Ag Ag Ag Ag Ag Ba Ag Ag Ag Ag Ag Ba Ag Ag Ag Ag Ag Ba Ag Ag Ag Ag Ag Ba Ag Ag Ag Ag Ag Ba Ag Ag Ag Ag Ag Ba Ag Ag Ag Ag Ag Ba Ag Ag Ag Ag Ag Ba Ag Ag Ag Ag Ag Ba Ag Ag Ag Ag Ag Ba Ag Ag Ag Ag Ag Ba Ag Ag Ag Ag Ag", "substrate_atoms": 100, "positions_from_the_learned_potential_A": [[-11.58, 7.72, 7.0], [-9.65, 9.65, 6.69], [-9.65, 9.65, 9.56], [-11.58, 7.72, 9.64], [-11.58, 7.72, 12.35], [-9.65, 9.65, 12.35], [-9.66, 9.63, 15.09], [-11.59, 7.71, 15.22], [-11.63, 7.7, 18.36], [-9.71, 9.61, 17.84], [-11.58, 11.58, 7.0], [-9.65, 13.51, 6.69], [-9.65, 13.51, 9.56], [-11.58, 11.58, 9.64], [-11.58, 11.58, 12.35], [-9.65, 13.51, 12.35], [-9.65, 13.51, 15.08], [-11.58, 11.59, 15.15], [-11.56, 11.62, 17.93], [-9.6, 13.5, 17.81], [-7.72, 3.86, 7.0], [-5.79, 5.79, 6.69], [-5.79, 5.79, 9.56], [-7.72, 3.86, 9.64], [-7.72, 3.86, 12.35], [-5.79, 5.79, 12.35], [-5.8, 5.78, 15.1], [-3.87, 11.57, 15.22], [-3.88, 11.54, 18.18], [-5.79, 5.76, 17.85], [-7.72, 7.72, 7.0], [-5.79, 9.65, 6.69], [-5.79, 9.65, 9.56], [-7.72, 7.72, 9.64], [-7.72, 7.72, 12.35], [-5.79, 9.65, 12.35], [-5.8, 9.63, 15.08], [-7.74, 7.7, 15.17], [-7.81, 7.61, 17.98], [-5.81, 9.57, 17.8], [-7.72, 11.58, 7.0], [-9.65, 5.79, 6.69], [-9.65, 5.79, 9.56], [-7.72, 11.58, 9.64], [-7.72, 11.58, 12.35], [-9.65, 5.79, 12.35], [-9.67, 5.77, 15.04], [-7.73, 11.55, 15.22], [-7.74, 11.47, 18.23], [-9.75, 5.74, 17.72], [-3.86, 3.86, 7.0], [-1.93, 5.79, 6.69], [-1.93, 5.79, 9.56], [-3.86, 3.86, 9.64], [-3.86, 3.86, 12.35], [-1.93, 5.79, 12.35], [-1.92, 5.8, 15.02], [-3.85, 3.87, 15.2], [-3.78, 3.92, 18.08], [-1.85, 5.83, 17.68], [-3.86, 7.72, 7.0], [-1.93, 9.65, 6.69], [-1.93, 9.65, 9.56], [-3.86, 7.72, 9.64], [-3.86, 7.72, 12.35], [-1.93, 9.65, 12.35], [-1.93, 9.65, 15.08], [-3.86, 7.71, 15.23], [-3.88, 7.7, 18.29], [-1.94, 9.66, 17.81], [-0.0, 0.0, 7.0], [-13.51, 9.65, 6.69], [-13.51, 9.65, 9.56], [-0.0, 0.0, 9.64], [0.0, 0.0, 12.35], [-13.51, 9.65, 12.35], [-13.5, 9.66, 15.07], [-15.43, 7.73, 15.15], [-0.01, 0.04, 17.92], [-13.51, 9.69, 17.78], [-0.0, 3.86, 7.0], [1.93, 5.79, 6.69], [1.93, 5.79, 9.56], [-0.0, 3.86, 9.64], [-0.0, 3.86, 12.35], [1.93, 5.79, 12.35], [1.93, 5.81, 15.07], [0.01, 3.88, 15.19], [0.05, 3.94, 18.51], [1.89, 5.84, 17.79], [-0.0, 7.72, 7.0], [-1.93, 1.93, 6.69], [-1.93, 1.93, 9.56], [-0.0, 7.72, 9.64], [-0.0, 7.72, 12.35], [-1.93, 1.93, 12.35], [-1.91, 1.95, 15.08], [0.01, 7.74, 15.21], [0.02, 7.79, 18.23], [-1.86, 2.0, 17.83], [-7.43, 8.68, 34.27], [-9.04, 11.89, 34.14], [-10.01, 9.96, 32.41], [-7.75, 11.24, 31.59], [-5.2, 9.97, 31.6], [-7.44, 8.68, 30.72], [-10.01, 9.97, 28.97], [-6.47, 10.61, 28.97], [-7.44, 8.68, 27.22], [-5.19, 9.97, 26.32], [-7.76, 11.26, 26.33], [-4.87, 7.39, 25.44], [-7.42, 8.66, 23.83], [-9.02, 11.98, 23.72], [-9.96, 9.97, 22.15], [-7.73, 11.22, 21.3], [-5.03, 10.11, 20.87], [-7.29, 8.71, 20.59], [-2.29, 6.11, 34.27], [-3.9, 9.32, 34.14], [-4.86, 7.39, 32.41], [-2.6, 8.67, 31.59], [-0.06, 7.4, 31.6], [-2.29, 6.1, 30.72], [-4.87, 7.4, 28.97], [-1.33, 8.04, 28.97], [-2.29, 6.1, 27.22], [-0.04, 7.39, 26.32], [-2.62, 8.68, 26.33], [0.28, 4.82, 25.44], [-2.33, 6.1, 23.62], [-3.9, 9.34, 23.65], [-5.04, 7.49, 21.86], [-2.7, 8.53, 21.08], [-0.05, 7.44, 21.26], [-2.08, 6.0, 20.24], [-12.58, 11.26, 34.27], [1.25, 6.75, 34.14], [0.28, 4.82, 32.41], [2.54, 6.1, 31.59], [-10.35, 12.55, 31.6], [-12.58, 11.25, 30.72], [0.28, 4.83, 28.97], [-11.62, 13.18, 28.97], [-12.58, 11.25, 27.22], [-10.33, 12.54, 26.32], [2.53, 6.11, 26.33], [-10.01, 9.96, 25.44], [-12.6, 11.31, 23.75], [1.2, 6.67, 23.69], [0.29, 4.78, 21.66], [2.51, 6.27, 20.73], [-10.31, 12.32, 20.91], [-12.78, 11.3, 20.54], [-9.36, 4.82, 34.27], [-10.97, 8.04, 34.14], [-11.94, 6.11, 32.41], [-9.67, 7.38, 31.59], [-7.13, 6.11, 31.6], [-9.37, 4.82, 30.72], [-11.94, 6.11, 28.97], [-8.4, 6.75, 28.97], [-9.37, 4.82, 27.22], [-7.12, 6.11, 26.32], [-9.69, 7.4, 26.33], [-6.8, 3.53, 25.44], [-9.31, 4.82, 23.62], [-10.98, 7.97, 23.72], [-11.92, 6.12, 21.7], [-9.66, 7.55, 21.0], [-7.15, 6.01, 20.89], [-9.59, 4.97, 20.29], [-4.22, 2.25, 34.27], [-5.83, 5.46, 34.14], [-6.79, 3.53, 32.41], [-4.53, 4.81, 31.59], [-1.99, 3.54, 31.6], [-4.22, 2.25, 30.72], [-6.8, 3.54, 28.97], [-3.26, 4.18, 28.97], [-4.22, 2.25, 27.22], [-1.97, 3.54, 26.32], [-4.55, 4.82, 26.33], [-1.65, 0.96, 25.44], [-4.22, 2.27, 23.78], [-5.82, 5.47, 23.65], [-6.66, 3.5, 21.83], [-4.48, 4.96, 21.02], [-2.01, 3.39, 21.0], [-4.41, 2.27, 20.5], [-14.51, 7.4, 34.27], [-0.68, 2.89, 34.14], [-1.65, 0.96, 32.41], [0.62, 2.24, 31.59], [-12.28, 8.69, 31.6], [-14.51, 7.39, 30.72], [-1.65, 0.97, 28.97], [-13.55, 9.32, 28.97], [-14.51, 7.39, 27.22], [-12.26, 8.68, 26.32], [0.6, 2.25, 26.33], [-11.94, 6.11, 25.44], [-14.52, 7.37, 23.74], [-0.68, 2.94, 23.67], [-1.67, 0.91, 22.06], [0.52, 2.07, 21.09], [-12.19, 8.79, 21.25], [-14.25, 7.24, 20.51]], "relaxed_positions_A": [[-11.58, 7.72, 7.0], [-9.65, 9.65, 6.69], [-9.65, 9.65, 9.56], [-11.58, 7.72, 9.64], [-11.58, 7.72, 12.35], [-9.65, 9.65, 12.35], [-9.66, 9.64, 15.11], [-11.59, 7.72, 15.18], [-11.63, 7.71, 18.36], [-9.7, 9.61, 17.82], [-11.58, 11.58, 7.0], [-9.65, 13.51, 6.69], [-9.65, 13.51, 9.56], [-11.58, 11.58, 9.64], [-11.58, 11.58, 12.35], [-9.65, 13.51, 12.35], [-9.66, 13.51, 15.1], [-11.58, 11.58, 15.09], [-11.55, 11.61, 17.8], [-9.62, 13.51, 17.81], [-7.72, 3.86, 7.0], [-5.79, 5.79, 6.69], [-5.79, 5.79, 9.56], [-7.72, 3.86, 9.64], [-7.72, 3.86, 12.35], [-5.79, 5.79, 12.35], [-5.79, 5.78, 15.12], [-3.87, 11.57, 15.16], [-3.87, 11.54, 17.98], [-5.8, 5.77, 17.87], [-7.72, 7.72, 7.0], [-5.79, 9.65, 6.69], [-5.79, 9.65, 9.56], [-7.72, 7.72, 9.64], [-7.72, 7.72, 12.35], [-5.79, 9.65, 12.35], [-5.79, 9.63, 15.11], [-7.73, 7.71, 15.09], [-7.77, 7.65, 17.82], [-5.8, 9.6, 17.8], [-7.72, 11.58, 7.0], [-9.65, 5.79, 6.69], [-9.65, 5.79, 9.56], [-7.72, 11.58, 9.64], [-7.72, 11.58, 12.35], [-9.65, 5.79, 12.35], [-9.65, 5.77, 15.07], [-7.73, 11.56, 15.15], [-7.73, 11.51, 17.99], [-9.73, 5.79, 17.72], [-3.86, 3.86, 7.0], [-1.93, 5.79, 6.69], [-1.93, 5.79, 9.56], [-3.86, 3.86, 9.64], [-3.86, 3.86, 12.35], [-1.93, 5.79, 12.35], [-1.93, 5.8, 15.05], [-3.85, 3.87, 15.13], [-3.82, 3.91, 17.91], [-1.85, 5.79, 17.68], [-3.86, 7.72, 7.0], [-1.93, 9.65, 6.69], [-1.93, 9.65, 9.56], [-3.86, 7.72, 9.64], [-3.86, 7.72, 12.35], [-1.93, 9.65, 12.35], [-1.93, 9.66, 15.12], [-3.86, 7.72, 15.19], [-3.87, 7.71, 18.08], [-1.94, 9.66, 17.82], [-0.0, 0.0, 7.0], [-13.51, 9.65, 6.69], [-13.51, 9.65, 9.56], [-0.0, 0.0, 9.64], [0.0, 0.0, 12.35], [-13.51, 9.65, 12.35], [-13.5, 9.66, 15.1], [-15.43, 7.73, 15.09], [-0.01, 0.05, 17.79], [-13.51, 9.69, 17.77], [-0.0, 3.86, 7.0], [1.93, 5.79, 6.69], [1.93, 5.79, 9.56], [-0.0, 3.86, 9.64], [0.0, 3.86, 12.35], [1.93, 5.79, 12.35], [1.95, 5.81, 15.1], [0.01, 3.88, 15.17], [0.06, 3.93, 18.46], [1.92, 5.83, 17.81], [-0.0, 7.72, 7.0], [-1.93, 1.93, 6.69], [-1.93, 1.93, 9.56], [-0.0, 7.72, 9.64], [0.0, 7.72, 12.35], [-1.93, 1.93, 12.35], [-1.91, 1.94, 15.11], [0.01, 7.74, 15.15], [0.02, 7.78, 18.0], [-1.86, 2.0, 17.83], [-7.43, 8.67, 34.21], [-9.04, 11.89, 34.08], [-10.0, 9.96, 32.35], [-7.74, 11.24, 31.53], [-5.2, 9.96, 31.54], [-7.43, 8.67, 30.65], [-10.01, 9.96, 28.9], [-6.47, 10.6, 28.9], [-7.43, 8.67, 27.15], [-5.18, 9.96, 26.26], [-7.76, 11.25, 26.27], [-4.86, 7.38, 25.37], [-7.44, 8.61, 23.7], [-8.99, 11.96, 23.66], [-9.95, 9.96, 22.08], [-7.78, 11.23, 21.13], [-5.04, 10.13, 20.84], [-7.29, 8.7, 20.46], [-2.28, 6.1, 34.21], [-3.89, 9.31, 34.08], [-4.86, 7.38, 32.35], [-2.59, 8.66, 31.53], [-0.05, 7.39, 31.54], [-2.29, 6.1, 30.65], [-4.86, 7.39, 28.9], [-1.32, 8.03, 28.9], [-2.29, 6.1, 27.15], [-0.04, 7.39, 26.26], [-2.61, 8.67, 26.27], [0.28, 4.81, 25.37], [-2.31, 6.09, 23.53], [-3.89, 9.31, 23.6], [-5.03, 7.47, 21.75], [-2.71, 8.52, 21.01], [-0.03, 7.41, 21.09], [-2.13, 6.0, 20.18], [-12.57, 11.25, 34.21], [1.25, 6.74, 34.08], [0.29, 4.81, 32.35], [2.55, 6.09, 31.53], [-10.34, 12.54, 31.54], [-12.58, 11.24, 30.65], [0.28, 4.82, 28.9], [-11.61, 13.17, 28.9], [-12.58, 11.24, 27.15], [-10.33, 12.53, 26.26], [2.53, 6.1, 26.27], [-10.01, 9.96, 25.37], [-12.58, 11.33, 23.62], [1.18, 6.68, 23.63], [0.29, 4.76, 21.58], [2.59, 6.23, 20.79], [-10.38, 12.35, 20.92], [-12.8, 11.26, 20.39], [-9.35, 4.82, 34.21], [-10.97, 8.03, 34.08], [-11.93, 6.1, 32.35], [-9.67, 7.38, 31.53], [-7.13, 6.11, 31.54], [-9.36, 4.81, 30.65], [-11.93, 6.1, 28.9], [-8.4, 6.74, 28.9], [-9.36, 4.81, 27.15], [-7.11, 6.1, 26.26], [-9.69, 7.39, 26.27], [-6.79, 3.52, 25.37], [-9.34, 4.76, 23.52], [-10.97, 7.96, 23.68], [-11.93, 6.12, 21.66], [-9.66, 7.52, 20.99], [-7.18, 6.0, 20.87], [-9.59, 4.96, 20.18], [-4.21, 2.24, 34.21], [-5.82, 5.45, 34.08], [-6.79, 3.52, 32.35], [-4.52, 4.8, 31.53], [-1.98, 3.53, 31.54], [-4.22, 2.24, 30.65], [-6.79, 3.53, 28.9], [-3.25, 4.17, 28.9], [-4.22, 2.24, 27.15], [-1.97, 3.53, 26.26], [-4.54, 4.82, 26.27], [-1.64, 0.95, 25.37], [-4.22, 2.27, 23.67], [-5.82, 5.46, 23.59], [-6.65, 3.48, 21.77], [-4.49, 4.92, 20.95], [-2.02, 3.41, 20.96], [-4.4, 2.24, 20.34], [-14.5, 7.39, 34.21], [-0.68, 2.88, 34.08], [-1.64, 0.95, 32.35], [0.62, 2.23, 31.53], [-12.27, 8.68, 31.54], [-14.51, 7.38, 30.65], [-1.64, 0.96, 28.9], [-13.54, 9.31, 28.9], [-14.51, 7.38, 27.15], [-12.26, 8.67, 26.26], [0.6, 2.24, 26.27], [-11.93, 6.1, 25.37], [-14.52, 7.37, 23.62], [-0.67, 2.93, 23.63], [-1.7, 0.92, 22.0], [0.52, 2.07, 21.08], [-12.19, 8.78, 21.22], [-14.23, 7.26, 20.36]], "largest_force_eV_per_A": 0.055}, "notes_on_the_results": {"known_limit": "Where our DFT code holds a lanthanide's 4f shell in the core, it uses pslibrary's PAW files with an added f projector. That projector was set by agreement with VASP, so a repeat in VASP isn't wholly independent. "}, "run_times": ["structure search with the learned potential PET-MAD and D3 (208 atoms): 182 s on 16 vCPUs (AMD EPYC).", "r²SCAN+rVV10 relaxation of a slab in our DFT code, 5 runs (100 to 208 atoms): 126 to 1,787 s each on 16 vCPUs (Intel Xeon).", "r²SCAN+rVV10 single point of a slab in our DFT code, 2 runs (208 atoms): 523 to 709 s each on 60 vCPUs (AMD EPYC, Intel Xeon).", "r²SCAN+rVV10 single point of a slab in our DFT code, 3 runs (100 to 108 atoms): 130 to 426 s each on 16 vCPUs (Intel Xeon)."]}